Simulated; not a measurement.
{"formula": "BeZnSi2P4", "space_group": "I-4", "property": "effective masses", "method": {"name": "r²SCAN without spin–orbit coupling or phonons, as the bare bands' conductivity masses, averaged over each edge's carriers at 300 K", "program": "The DFT code and BoltzTraP2 26.3.1", "known_error": "In our tests against HSE06 with spin–orbit coupling, r²SCAN's mean masses were 8% off for the electrons of 12 semiconductors and 13% off for the holes of nine, which were mostly too light."}, "notes": ["A carrier's mass is the harmonic mean over directions.", "The distance to the next band is the least at one k-point, among the states within 0.1 eV of the edge.", "Spin–orbit coupling splits a degenerate valence top, and can make the holes' density-of-states mass lighter.", "Coordinates of k are in the reciprocal axes of the conventional cell.", "The remaining notes are on the crystal's structure and ground state.", "The gap in r²SCAN is typically 20 to 30% too narrow, by our tests."], "structure": {"cell": {"a": 5.242, "c": 10.355}, "sites": [["Be", "2a", 0, 0, 0], ["Zn", "2c", 0, 0.5, 0.25], ["Si", "2b", 0, 0, 0.5], ["Si", "2d", 0, 0.5, 0.75], ["P", "8g", 0.2372, 0.2518, 0.8803]], "relaxed_in": "r²SCAN", "starting_structure": "a calculated one from the Open Quantum Materials Database"}, "values": {"electron_mass_mₑ": 0.37, "electron_masses_by_direction_mₑ": {"in the ab plane": 0.37, "along c": 0.35}, "electron_density_of_states_mass_mₑ": 1.2, "effective_density_of_conduction_states_at_300_K_per_cm3": 3.2e+19, "conduction_bottom_at": "near k = (0.12, 0, 1)", "distance_to_the_next_conduction_band_eV": 0.0, "hole_mass_mₑ": 0.46, "hole_masses_by_direction_mₑ": {"in the ab plane": 0.46, "along c": 0.45}, "hole_density_of_states_mass_mₑ": 1.4, "effective_density_of_valence_states_at_300_K_per_cm3": 4.3e+19, "valence_top_at": "Γ", "distance_to_the_next_valence_band_eV": 0.0}, "ground_state": {"method": "r²SCAN", "program": "dft", "energy_above_hull_meV_per_atom": 10, "magnetic_order": "none"}, "notes_on_the_results": {"notes": ["The conduction band comes within 0.02 eV of its bottom at Γ too.", "Two bands meet at the valence top."]}, "run_times": {"this_property": ["r²SCAN single point with band energies, 3 runs (8 atoms, 75 k-points): from 3 s (bands at 1 k-point) to 9 s (bands at 123 k-points) on 4 vCPUs (AMD EPYC), summing to 18 s.", "r²SCAN single point with band energies, 4 runs (8 atoms, 75 k-points): from 6 s to 8 s (both of those: bands at 320 k-points) on 16 vCPUs, summing to 29 s.", "BoltzTraP2, band interpolation and Boltzmann transport (8 atoms, 7 bands, 689 irreducible k-points): 36 s on 4 vCPUs (Intel Xeon).", "Together these used 11 vCPU-minutes."]}}